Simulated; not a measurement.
{"formula": "MnSc2S4", "space_group": "C2/m", "property": "Bader charges", "method": {"name": "r²SCAN, with Bader's analysis of the density", "program": "our DFT code", "known_error": "In our tests on over 100 crystals, our DFT code's and VASP's mean charges of an element differed by 0.01 e in the median, and by about 0.3 e at most, in perchlorates, where our DFT code's match a calculation with all the electrons."}, "notes": ["Sites are numbered by element in the order of the structure's list, and are given only where an element's atoms differ by 0.05 e or more.", "A Bader charge is not an oxidation state: in a salt it's usually smaller, and in an alloy it also counts how the atoms share the space.", "Our own script averages the atoms' charges, and gives any maximum of the density on a bond between two like atoms of a non-metal or metalloid to those atoms.", "The remaining notes are on the crystal's structure and ground state.", "A non-collinear magnetic order, of which none was calculated, may be lower.", "r²SCAN can choose the wrong magnetic order, or give one to a crystal that really has none."], "caution": "The crystal's structure or ground state is in some doubt; see the notes after the results.", "structure": {"cell": {"a": 13.565, "b": 3.679, "c": 6.418, "beta": 117.73}, "sites": [["Mn", "2a", 0, 0, 0], ["Sc", "4i", 0.2681, 0, 0.2779], ["S", "4i", 0.1241, 0, 0.4402], ["S", "4i", 0.3662, 0, 0.0175]], "relaxed_in": "r²SCAN", "starting_structure": "a calculated one from the Alexandria database"}, "values": {"mean_charges_e": {"Mn": 1.3, "Sc": 1.86, "S": -1.26}, "charges_of_unlike_sites_e": {"S1": -1.23, "S2": -1.28}, "mean_basin_volumes_Å3": {"Mn": 11.5, "Sc": 10.1, "S": 27.5}}, "ground_state": {"method": "r²SCAN", "program": "our DFT code", "energy_above_hull_meV_per_atom": 35, "magnetic_order": "antiferromagnetic"}, "notes_on_the_results": {"notes": ["The remaining notes are on the crystal's structure and ground state.", "The crystal lies 35 meV per atom above another structure of this formula, a measured one (COD 1532031) in space group Fd-3m.", "Without a U, the gap in r²SCAN of a compound with moments on an open d shell can be several times too narrow."]}, "run_times": {"this_property": ["Our DFT code, r²SCAN single point with Bader charges (14 atoms, 144 k-points, spin-polarised): 26 s on 16 vCPUs (AMD EPYC)."]}}